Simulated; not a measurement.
{"formula": "Hf3CN2", "space_group": "Immm", "property": "surface energy and work function", "of": {"face": "(0 0 1)", "termination": "HfN, with HfC at 1.60 Å beneath it as cut"}, "method": {"name": "r²SCAN on a slab", "program": "dft", "known_error": "In our r²SCAN tests, work functions were 0.2 eV too low on average and up to 0.7 (37 faces of 16 crystals), and five elements' mean surface energies within 21% of measurement; compounds' are untested."}, "notes": ["The surface stress is rough: in our test on one face of a metal, it went from 0.8 to 1.9 N/m with the mesh and the thickness.", "The cut breaks 40.8 Hf–Hf (3.26 to 3.27 Å) and 27.2 Hf–N (2.31 Å) bonds per nm², for the two new faces together.", "The slab is bare and stoichiometric. A learned potential (PET-OMat) chose its cut and starting positions, from which r²SCAN relaxed it. A reconstruction may have been missed, and no other thickness was tried.", "The values leave out spin–orbit coupling."], "values": {"surface_energy_J_per_m2": 2.69, "work_function_eV": 2.81, "tensile_surface_stress_averaged_over_directions_N_per_m": 1.7, "outer_atoms_move_out_from_slab_middle_A": {"Hf": -0.07, "N": -0.12}}, "structure": {"cell": {"a": 3.228, "b": 4.558, "c": 9.705}, "sites": [["Hf", "2a", 0, 0, 0], ["Hf", "4i", 0, 0, 0.3368], ["C", "2d", 0.5, 0, 0.5], ["N", "4j", 0.5, 0, 0.166]], "relaxed_in": "r²SCAN", "starting_structure": "a calculated one from the Alexandria database", "slab": {"atoms": 18, "thickness_A": 14.6, "surface_cell": {"a": 3.23, "b": 4.56, "gamma": 90.0}}}, "ground_state": {"method": "r²SCAN", "program": "dft", "energy_above_hull_meV_per_atom": 2, "magnetic_order": "none"}, "run_times": {"this_property": ["The learned potential PET-OMat, first guess at the structure, which DFT may not use (6 atoms): 8 s on 4 vCPUs (AMD EPYC).", "The learned potential PET-OMat, screening and relaxations of candidate slabs, 3 runs (at most 112 atoms): from 28 s (1 face) to 2.3 min (14 faces) on 16 vCPUs (AMD EPYC), summing to 3.4 min.", "r²SCAN relaxation in a fixed cell, 4 runs (cell with vacuum): from 23 s (18 atoms, 96 k-points, 5 steps) to 2.1 min (48 atoms, 42 k-points, 6 steps) on 16 vCPUs (AMD EPYC), summing to 4.5 min.", "r²SCAN single point, 7 runs: from 20 s (18 atoms, 204 k-points, cell with vacuum) to 3.0 min (48 atoms, 90 k-points, cell with vacuum) on 16 vCPUs (AMD EPYC), summing to 6.4 min.", "r²SCAN single point (6 atoms, 2,720 k-points): 90 s on 4 vCPUs (AMD EPYC).", "Together these used 3.9 vCPU-hours.", "These runs were for 4 cuts of its faces together."]}}